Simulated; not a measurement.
{"material": "Ir(111) on Pt₂Si(112) (ThH₂ structure)", "family": "metal films on silicides and a germanide", "design": {"metal": "Ir(111)", "substrate": "Pt2Si(112)"}, "interface": "Ir(111) on Pt₂Si(112) (ThH₂ structure)", "metal_structure": "fcc", "model": "A clean film on a clean face, at 0 K. It is strained to a common cell with at least six of its atoms to a layer, and never to a smaller one or a multiple of that, even where the two lattices match, so it usually meets the face at many different sites. The work of adhesion is the work to part them, or twice the metal's surface energy if that is less. The contact angle follows from it by the Young–Dupré equation.", "method": "r²SCAN+rVV10 with PAW at 450 eV, in the DFT code. The learned potential PET-MAD searched for the face's reconstruction and the film's placing, and DFT relaxed the lowest that it found, with the ceramic's lower half held and the film's outer layers rigid. There is no dipole correction. Each material's crystal and surface energy, and an insulator's band edges, were calculated once beforehand, and aren't among this design's timed runs.", "check_against_measurements": {"summary": "No measurement of wetting was found for these crystals, so the values are unchecked. On insulating oxides and halides, the same method's changes were 0.73 J/m² off, against 0.84 for predicting none.", "properties": {}}, "work_of_adhesion_J_per_m2": 3.59, "work_to_part_J_per_m2": 3.59, "work_to_part_before_sides_relax_J_per_m2": 3.83, "work_to_part_by_PET_MAD_J_per_m2": 2.96, "given_back_as_sides_relax_J_per_m2": {"film": 0.11, "ceramic": 0.14}, "contact_angle_degrees": 76, "metal_surface_energy_J_per_m2": 2.91, "ceramic_surface_energy_mean_of_both_faces_J_per_m2": 1.81, "first_layer_above_highest_ceramic_atom_angstrom": 2.11, "first_layer_to_nearest_ceramic_atom": {"Ir–Si": {"least_angstrom": 2.36, "mean_angstrom": 2.92, "film_atoms": 11, "film_atoms_near_the_least": 4, "near_means_within_angstrom": 0.35}, "Ir–Pt": {"least_angstrom": 2.57, "mean_angstrom": 2.73, "film_atoms": 11, "film_atoms_near_the_least": 11, "near_means_within_angstrom": 0.35}}, "in_the_top_angstrom_of_a_cell_of_the_bare_face": "1 Si and 2 Pt", "area_angstrom2": 67.9, "film_principal_strains": [0.0109, -0.0409], "angle_as_laid_between_film_shortest_in_plane_bond_and_face_shortest_repeat_degrees": 11.1, "k_mesh": [4, 3, 1], "crystals": ["Pt₂Si is indexed in I4/mmm, with a = 3.935 Å, c = 5.933 Å, as DFT relaxed it. It started from the Crystallography Open Database's entry 1539010, which PET-MAD relaxed first."], "structure_relaxed_by_PET_MAD": {"cell_angstrom": [[-5.564, 4.067, 0.0], [-5.564, -8.134, 0.0], [0.0, 0.0, 28.133]], "elements": ["Si", "Si", "Si", "Pt", "Pt", "Pt", "Pt", "Pt", "Pt", "Si", "Si", "Si", "Pt", "Pt", "Pt", "Pt", "Pt", "Pt", "Si", "Si", "Si", "Pt", "Pt", "Pt", "Pt", "Pt", "Pt", "Pt", "Pt", "Pt", "Pt", "Pt", "Pt", "Si", "Si", "Si", "Pt", "Pt", "Pt", "Pt", "Pt", "Pt", "Si", "Si", "Si", "Ir", "Ir", "Ir", "Ir", "Ir", "Ir", "Ir", "Ir", "Ir", "Ir", "Ir", "Ir", "Ir", "Ir", "Ir", "Ir", "Ir", "Ir", "Ir", "Ir", "Ir", "Ir", "Ir", "Ir", "Ir", "Ir", "Ir", "Ir", "Ir", "Ir", "Ir", "Ir", "Ir", "Ir", "Ir", "Ir", "Ir", "Ir", "Ir", "Ir", "Ir", "Ir", "Ir", "Ir"], "positions_angstrom": [[-8.349, -1.645, 5.5], [-8.349, -5.712, 5.5], [-2.785, -1.645, 5.5], [-9.694, -3.678, 5.642], [-4.129, 0.389, 5.642], [-4.129, -3.678, 5.642], [-7.008, -3.678, 5.645], [-1.443, 0.389, 5.645], [-7.008, 0.389, 5.645], [-5.566, -3.677, 7.542], [-5.566, -7.744, 7.542], [-5.566, 0.39, 7.542], [-6.951, -1.644, 7.583], [-6.951, -5.711, 7.583], [-1.387, -1.644, 7.583], [-4.179, -5.71, 7.583], [-4.179, 2.424, 7.583], [-4.179, -1.644, 7.583], [-8.346, -1.643, 9.574], [-8.346, -5.71, 9.574], [-2.782, -1.643, 9.574], [-9.738, -3.676, 9.574], [-4.173, 0.391, 9.574], [-4.173, -3.676, 9.574], [-6.955, -3.676, 9.574], [-1.391, 0.391, 9.574], [-6.955, 0.391, 9.574], [-6.949, -1.663, 11.55], [-6.952, -5.691, 11.589], [-1.414, -1.634, 11.643], [-4.161, -5.738, 11.618], [-4.186, 2.446, 11.547], [-4.157, -1.66, 11.615], [-5.527, -3.681, 11.625], [-5.594, -7.74, 11.635], [-5.564, 0.39, 11.588], [-9.818, -3.748, 13.654], [-4.156, 0.454, 13.504], [-4.138, -3.733, 13.61], [-6.918, -3.656, 13.58], [-1.418, 0.486, 13.624], [-6.934, 0.318, 13.523], [-8.321, -1.702, 13.737], [-8.367, -5.644, 13.652], [-2.776, -1.649, 13.861], [-8.984, -1.019, 15.962], [-12.015, 2.357, 15.51], [-9.498, 1.596, 15.967], [-10.98, -2.844, 15.973], [-8.431, -3.601, 16.016], [-11.469, -0.243, 16.009], [-13.001, -4.758, 15.967], [-10.453, -5.444, 15.937], [-13.496, -2.156, 15.916], [-12.478, -7.295, 16.073], [-15.566, -3.995, 16.058], [-10.001, 0.108, 18.242], [-7.462, -0.644, 18.205], [-10.508, 2.676, 18.22], [-12.001, -1.748, 18.205], [-9.468, -2.478, 18.198], [-12.51, 0.85, 18.222], [-14.031, -3.606, 18.226], [-11.491, -4.334, 18.221], [-14.522, -1.019, 18.198], [-13.535, -6.181, 18.213], [-10.992, -6.924, 18.225], [-11.013, 1.23, 20.42], [-8.483, 0.49, 20.42], [-5.954, -0.249, 20.42], [-13.036, -0.619, 20.42], [-10.507, -1.358, 20.42], [-7.978, -2.098, 20.42], [-15.059, -2.467, 20.42], [-12.53, -3.207, 20.42], [-10.001, -3.946, 20.42], [-14.554, -5.055, 20.42], [-12.024, -5.795, 20.42], [-8.989, -0.988, 22.633], [-12.024, 2.339, 22.633], [-9.495, 1.6, 22.633], [-11.013, -2.837, 22.633], [-8.483, -3.576, 22.633], [-11.518, -0.249, 22.633], [-13.036, -4.686, 22.633], [-10.507, -5.425, 22.633], [-13.542, -2.098, 22.633], [-12.53, -7.274, 22.633], [-15.565, -3.946, 22.633]]}, "structure_relaxed_by_DFT": {"cell_angstrom": [[-5.564, 4.067, 0.0], [-5.564, -8.134, 0.0], [0.0, 0.0, 28.133]], "elements": ["Si", "Si", "Si", "Pt", "Pt", "Pt", "Pt", "Pt", "Pt", "Si", "Si", "Si", "Pt", "Pt", "Pt", "Pt", "Pt", "Pt", "Si", "Si", "Si", "Pt", "Pt", "Pt", "Pt", "Pt", "Pt", "Pt", "Pt", "Pt", "Pt", "Pt", "Pt", "Si", "Si", "Si", "Pt", "Pt", "Pt", "Pt", "Pt", "Pt", "Si", "Si", "Si", "Ir", "Ir", "Ir", "Ir", "Ir", "Ir", "Ir", "Ir", "Ir", "Ir", "Ir", "Ir", "Ir", "Ir", "Ir", "Ir", "Ir", "Ir", "Ir", "Ir", "Ir", "Ir", "Ir", "Ir", "Ir", "Ir", "Ir", "Ir", "Ir", "Ir", "Ir", "Ir", "Ir", "Ir", "Ir", "Ir", "Ir", "Ir", "Ir", "Ir", "Ir", "Ir", "Ir", "Ir"], "positions_angstrom": [[-8.349, -1.645, 5.5], [-8.349, -5.712, 5.5], [-2.785, -1.645, 5.5], [-9.694, -3.678, 5.642], [-4.129, 0.389, 5.642], [-4.129, -3.678, 5.642], [-7.008, -3.678, 5.645], [-1.443, 0.389, 5.645], [-7.008, 0.389, 5.645], [-5.566, -3.677, 7.542], [-5.566, -7.744, 7.542], [-5.566, 0.39, 7.542], [-6.951, -1.644, 7.583], [-6.951, -5.711, 7.583], [-1.387, -1.644, 7.583], [-4.179, -5.71, 7.583], [-4.179, 2.424, 7.583], [-4.179, -1.644, 7.583], [-8.346, -1.643, 9.574], [-8.346, -5.71, 9.574], [-2.782, -1.643, 9.574], [-9.738, -3.676, 9.574], [-4.173, 0.391, 9.574], [-4.173, -3.676, 9.574], [-6.955, -3.676, 9.574], [-1.391, 0.391, 9.574], [-6.955, 0.391, 9.574], [-6.95, -1.664, 11.53], [-6.952, -5.674, 11.586], [-1.417, -1.642, 11.639], [-4.166, -5.74, 11.603], [-4.186, 2.454, 11.532], [-4.156, -1.642, 11.612], [-5.534, -3.671, 11.594], [-5.601, -7.742, 11.599], [-5.568, 0.395, 11.568], [-9.862, -3.766, 13.632], [-4.18, 0.507, 13.486], [-4.107, -3.714, 13.538], [-6.879, -3.587, 13.597], [-1.465, 0.479, 13.558], [-6.938, 0.249, 13.504], [-8.369, -1.745, 13.678], [-8.343, -5.582, 13.616], [-2.792, -1.645, 13.804], [-9.0, -1.035, 15.858], [-12.025, 2.298, 15.782], [-9.476, 1.564, 15.913], [-10.978, -2.88, 15.938], [-8.444, -3.626, 15.959], [-11.484, -0.308, 15.968], [-13.005, -4.767, 15.905], [-10.465, -5.483, 15.867], [-13.495, -2.17, 15.848], [-12.471, -7.292, 16.006], [-15.566, -4.02, 16.01], [-10.002, 0.079, 18.17], [-7.467, -0.666, 18.122], [-10.505, 2.655, 18.136], [-12.01, -1.774, 18.137], [-9.483, -2.505, 18.123], [-12.519, 0.821, 18.137], [-14.042, -3.631, 18.162], [-11.496, -4.363, 18.135], [-14.532, -1.042, 18.12], [-13.535, -6.209, 18.145], [-10.988, -6.94, 18.141], [-11.02, 1.209, 20.353], [-8.49, 0.469, 20.353], [-5.961, -0.27, 20.353], [-13.043, -0.64, 20.353], [-10.514, -1.379, 20.353], [-7.984, -2.119, 20.353], [-15.066, -2.488, 20.353], [-12.537, -3.228, 20.353], [-10.008, -3.967, 20.353], [-14.56, -5.077, 20.353], [-12.031, -5.816, 20.353], [-8.996, -1.01, 22.567], [-12.031, 2.318, 22.567], [-9.502, 1.578, 22.567], [-11.02, -2.858, 22.567], [-8.49, -3.598, 22.567], [-11.525, -0.27, 22.567], [-13.043, -4.707, 22.567], [-10.514, -5.446, 22.567], [-13.549, -2.119, 22.567], [-12.537, -7.295, 22.567], [-15.572, -3.967, 22.567]]}, "run_times": ["search of a film's placings with PET-MAD (89 atoms): 62 s on 16 vCPUs (AMD EPYC).", "r²SCAN+rVV10 relaxation of a slab, 5 runs (44 to 89 atoms): 27 to 467 s each on 16 vCPUs (AMD EPYC)."]}